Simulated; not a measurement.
{"formula": "ScHf5N5", "space_group": "C2/m", "property": "band gap", "method": {"name": "HSE06, without phonons or spin–orbit coupling", "program": "dft", "known_error": "In our tests HSE06 closed several narrow gaps, of up to 0.3 eV, and an optical one of 0.75 eV. A zero can also be false where the real crystal has a lower symmetry."}, "notes": ["The calculation keeps the crystal's symmetry, so it could miss a gap that needs orbitals or charges to order, or atoms to pair."], "values": {"band_gap_eV": 0.0}, "structure": {"cell": {"a": 10.087, "b": 4.537, "c": 6.366, "beta": 108.67}, "sites": [["Sc", "2a", 0, 0, 0], ["Hf", "2c", 0, 0, 0.5], ["Hf", "4i", 0.3309, 0, 0.1636], ["Hf", "4i", 0.3312, 0, 0.6696], ["N", "2b", 0, 0.5, 0], ["N", "4i", 0.1666, 0, 0.332], ["N", "4i", 0.1693, 0, 0.8365]], "relaxed_in": "r²SCAN", "starting_structure": "a calculated one from the Alexandria database"}, "ground_state": {"method": "r²SCAN", "program": "dft", "energy_above_hull_meV_per_atom": 32, "band_gap_eV": 0.0, "band_gap_with_spin_orbit_eV": 0.0, "magnetic_order": "none"}, "run_times": {"this_property": ["HSE06 single point with band energies (11 atoms, 120 k-points, bands at 8 k-points): 4.2 min on 16 vCPUs (AMD EPYC)."]}}